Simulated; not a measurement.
{"formula": "PrAgPb", "space_group": "P6_3mc", "property": "Seebeck coefficient against doping and temperature", "of": {"carriers": "holes"}, "method": {"name": "Boltzmann equation at a constant relaxation time, on r²SCAN's bands with spin–orbit coupling", "program": "VASP 6.6.1 and BoltzTraP2 26.3.1", "known_error": "In our tests on six undoped semimetals at 300 K, it had the wrong sign in four, and missed the measured coefficients by 9 to 177 μV/K. In later tests with our DFT code on ScAs and WSi₂, whose bands overlap by over 1 eV, it had the right signs, and missed their small coefficients by up to 7 μV/K. Our only test on a doped crystal whose bands overlap by over 0.1 eV in r²SCAN was Cu₃SbSe₄, which is really a semiconductor, and there it missed measured coefficients by up to 340 μV/K."}, "notes": ["The bands are VASP's, with its own PAW files, since our DFT code can't give spin–orbit coupling with the PAW files that we made to hold 4f in the core. So their gap without the coupling can differ from the ground state's.", "BoltzTraP2 interpolated the bands from 661 k-points that symmetry leaves distinct, and misses further points near the edges by about 2 meV.", "Each mass is that of one parabolic band with as many holes and the same conductivity or Seebeck coefficient. Those are of the holes alone, and count the undoped crystal's own among them.", "The values without an axis are for grains of all orientations side by side.", "While one sign of carrier conducts, the coefficient depends on how the relaxation time changes with energy, and not on its length. The second set of values has scattering in proportion to the density of states, which in doped crystals missed measurements by more, nearly always falling short, and sometimes had the wrong sign. Among undoped semimetals it had the measured sign in CoSi, NbP, NbAs, TaAs and ScAs, but on r²SCAN's bands not in Fe₂VAl.", "Doping only moves the Fermi level in the static crystal's bands, which is crude at 10²¹ per cm³. Phonon drag and polarons are left out, and whether the crystal can be so doped or so heated isn't calculated.", "The remaining notes are on the crystal's structure and ground state.", "Pr is calculated as trivalent, with its 4f electrons held in the core, so their moment and levels are left out. Its PAW file is pslibrary's, regenerated with an added f projector that was set by agreement with VASP.", "The ground state's values with spin–orbit coupling are our DFT code's without it, plus the changes that VASP finds in r²SCAN, since our DFT code can't add it with our PAW files that hold 4f electrons in the core."], "caution": "Some of these results are doubtful; see the notes after them.", "values": {"net_doping_per_cm3": [1e+18, 1e+19, 1e+20, 1e+21], "seebeck_coefficient_microvolt_per_K": {"300 K": [-23, -23, -20, 14], "600 K": [-33, -32, -26, 30], "900 K": [-33, -33, -26, 40]}, "seebeck_coefficient_with_scattering_by_density_of_states_microvolt_per_K": {"300 K": [45, 46, 54, -26], "600 K": [58, 58, 52, -42], "900 K": [42, 41, 35, -38]}, "seebeck_coefficient_by_axis_microvolt_per_K": {"a": {"300 K": [-18, -18, -16, 6], "600 K": [-23, -23, -19, 18], "900 K": [-23, -22, -19, 28]}, "c": {"300 K": [-51, -51, -45, 38], "600 K": [-78, -77, -63, 68], "900 K": [-77, -75, -60, 79]}}, "conductivity_over_relaxation_time_1e18_per_ohm_m_s": {"300 K": [41, 40, 38, 46], "600 K": [42, 41, 40, 47], "900 K": [44, 44, 43, 48]}, "conductivity_over_relaxation_time_by_axis_1e18_per_ohm_m_s": {"a": {"300 K": [51, 51, 49, 51], "600 K": [52, 51, 50, 53], "900 K": [53, 53, 52, 55]}, "c": {"300 K": [19, 19, 17, 35], "600 K": [22, 21, 19, 35], "900 K": [26, 26, 24, 35]}}, "undoped_seebeck_coefficient_microvolt_per_K": {"300 K": -23, "600 K": -33, "900 K": -33}, "undoped_seebeck_coefficient_with_scattering_by_density_of_states_microvolt_per_K": {"300 K": 45, "600 K": 58, "900 K": 42}, "undoped_seebeck_coefficient_by_axis_microvolt_per_K": {"a": {"300 K": -18, "600 K": -23, "900 K": -23}, "c": {"300 K": -51, "600 K": -78, "900 K": -77}}, "undoped_conductivity_over_relaxation_time_1e18_per_ohm_m_s": {"300 K": 41, "600 K": 42, "900 K": 44}, "undoped_conductivity_over_relaxation_time_by_axis_1e18_per_ohm_m_s": {"a": {"300 K": 51, "600 K": 52, "900 K": 53}, "c": {"300 K": 19, "600 K": 22, "900 K": 26}}, "undoped_carriers_of_each_sign_per_cm3": {"300 K": 2.3e+20, "600 K": 2.7e+20, "900 K": 3.4e+20}, "fermi_level_below_the_valence_band_top_eV": {"300 K": [0.63, 0.63, 0.65, 0.96], "600 K": [0.65, 0.65, 0.67, 0.94], "900 K": [0.68, 0.68, 0.7, 0.92]}, "conductivity_mass_in_electron_masses": {"300 K": [0.24, 0.24, 0.25, 0.61], "600 K": [0.27, 0.27, 0.28, 0.61], "900 K": [0.32, 0.32, 0.33, 0.61]}, "seebeck_mass_in_electron_masses": {"300 K": [0.22, 0.22, 0.22, 0.47], "600 K": [0.22, 0.22, 0.22, 0.52], "900 K": [0.25, 0.25, 0.26, 0.55]}, "highest_power_factor_over_relaxation_time_1e10_W_per_m_K2_s": {"300 K": 0.91, "600 K": 4.3, "900 K": 7.7}, "doping_at_that_power_factor_per_cm3": {"300 K": 1e+21, "600 K": 1e+21, "900 K": 1e+21}, "seebeck_coefficient_at_that_power_factor_microvolt_per_K": {"300 K": 14, "600 K": 30, "900 K": 40}, "overlap_of_these_bands_eV": 0.71}, "structure": {"cell": {"a": 4.874, "c": 7.8}, "sites": [["Pr", "2a", 0, 0, 0], ["Ag", "2b", "1/3", "2/3", 0.1923], ["Pb", "2b", "1/3", "2/3", 0.7813]], "relaxed_in": "r²SCAN", "starting_structure": "a calculated one from the Materials Project"}, "ground_state": {"method": "r²SCAN", "program": "our DFT code", "energy_above_hull_meV_per_atom": 0, "magnetic_order_without_4f_moments": "none"}, "notes_on_the_results": {"notes": ["The undoped crystal's own electrons and holes change the coefficient by 10 μV/K or more up to 10²⁰ per cm³ at 300 K, up to 10²⁰ at 600 K and up to 10²⁰ at 900 K, and the second set's often at heavier doping and lower temperature too. Those values, of which some even have their sign reversed, hang on the overlap, and on giving electrons and holes the same relaxation time. r²SCAN can close a real gap. In our DFT code and without spin–orbit coupling, HSE06 gives these bands no gap.", "The bands have an overlap of 0.71 eV, against an overlap of 0.68 eV without spin–orbit coupling. A narrow gap or an overlap can change much with the method, and these results with it. The 4f electrons of Pr are held in the core. That leaves out their moments, which would scatter the carriers, and their levels, which may lie in the gap and trap them.", "Within 0.3 eV of their top, the valence bands have maxima at a point near k = (0, 0, 0.17) (2 valleys). Here k is in the reciprocal axes of the conventional cell. Valleys with a barrier of under 15 meV between them count as one.", "If the real crystal has a gap, even HSE06 may leave it too narrow or closed, since the structure was relaxed without one, which can move the bonds that set it.", "The undoped values hang on the overlap, and the coefficient above all on the assumption that electrons and holes have the same relaxation time. At 300, 600 and 900 K the two sets disagree even in its sign, so the bands alone don't settle it.", "The highest power factor is sought among the dopings of 10¹⁷ to 10²¹ per cm³ that give the coefficient the carriers' own sign, and leave the Fermi level within 0.5 eV of the overlap. At 300, 600 and 900 K it is still rising at one of those limits. At 300, 600 and 900 K its coefficient is under 100 μV/K in size, so the carriers' own conduction of heat would leave a poor thermoelectric.", "The remaining notes are on the crystal's structure and ground state.", "Learned potentials relaxed some other structures of this formula and put them higher, and DFT didn't calculate them, so one may still be lower."]}, "run_times": {"this_property": ["VASP, r²SCAN single point, 2 runs (6 atoms): 67 s (48 k-points, light settings) and 3.1 min (320 k-points) on 4 vCPUs (AMD EPYC).", "VASP, r²SCAN single point with band energies (6 atoms, 320 k-points, bands at 337 k-points): 8.4 min on 16 vCPUs (AMD EPYC).", "VASP, r²SCAN+SOC single point with band energies, 4 runs (6 atoms, 486 k-points): from 29 min (bands at 30 k-points) to 78 min (bands at 242 k-points) on 16 vCPUs, summing to 3.6 h.", "BoltzTraP2, band interpolation and Boltzmann transport (6 atoms, 22 bands, 661 irreducible k-points): 39 s on 4 vCPUs (AMD EPYC).", "BoltzTraP2, band interpolation and search for valleys (6 atoms, 22 bands, 661 irreducible k-points): 27 s on 4 vCPUs (AMD EPYC).", "Together these used 60 vCPU-hours."]}}